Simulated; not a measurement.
{"material": "amorphous SiO₂/largely crystalline HfO₂ with an oxide layer of 75% Po and 25% Lu", "family": "dipole layers between amorphous silica and largely crystalline hafnia", "design": {"dopant": "Lu", "codopant": "Po", "share": 75}, "added_cations_1e14_per_cm2": {"Lu": 1.81, "Po": 5.44}, "method": "Learned potentials made this structure. NEP89 quenched the two films, and PET-MAD relaxed them, and then, with every mass set to 25 u, melted the middle of the stack at 5000 K, held it at 3200 K for 4.5 ps, cooled it to 1400 K in 9 ps and then to 100 K, and relaxed it. r²SCAN at 500 eV (PAW, Γ point, dipole correction) then relaxed it for up to 12 steps, towards 0.12 eV/Å. Atoms tagged 0 stayed where the potentials put them, and those tagged 2 moved as one body. The undoped stacks' and crystalline oxides' values were calculated beforehand in the DFT code, with the same PAW files. A threshold shift is the vacuum step of a blank, which is the same stack with a layer of HfO₂, less this stack's.", "check_against_measurements": "This method missed its check: for six elements, differences between mean shifts were 0.32 V off, where 0.25 was allowed and predicting no change gives 0.44. That supports a large change's direction, and not its size. The other quantities are unchecked. No measured shift was compared for Lu. No measured shift was compared for Po.", "limits": "There is no silicon channel, gate metal or fixed charge, and the layer was put at the interface by hand. The potentials have no explicit long-range electrostatics. PET-MAD's energies favour large dipoles more than r²SCAN's do, so it probably exaggerates differences between layers. The slab's free faces can set its gap. The melt's height is fixed by an assumed volume for each oxide, which the added thickness mostly repeats.", "note": "This is one small glass. Its step scatters from glass to glass by 0.6 to 1.2 V, depending on the layer, so only the mean of many is a prediction. A state's shares are as the DFT code divides it among the atoms, and another division would give other shares.", "zero_of_the_shifts": "The blank only adds HfO₂ to HfO₂, which should shift nothing, yet its vacuum step lies 0.26 ± 0.05 V from that of the stack with no layer, for an unknown cause. So the zero of these shifts is unsure by about that much, and those from the blank were mostly more negative than the measured ones.", "threshold_shift_of_all_cells_V": {"mean": -0.796, "standard_error": 0.071, "cells": 125, "mean_from_the_stack_with_no_layer": -0.527}, "r2SCAN": {"vacuum_step_hafnia_less_silica_eV": -0.257, "slab_gap_eV": 2.568, "highest_filled_state_shares": {"Si": 0.0, "O": 0.95, "Hf": 0.05, "Po": 0.0, "Lu": 0.0}, "lowest_empty_state_shares": {"Si": 0.02, "O": 0.49, "Hf": 0.03, "Po": 0.46, "Lu": 0.01}, "threshold_shift_V": -1.287, "largest_force_left_eV_per_angstrom": 0.5, "dopants": {"Lu": {"effective_coordination_number": 5.77, "oxygen_bond_angstrom": 2.226, "share_of_its_oxygens_on_Si": 0.0, "share_of_its_oxygens_on_Hf": 0.92}, "Po": {"effective_coordination_number": 3.32, "oxygen_bond_angstrom": 2.059, "share_of_its_oxygens_on_Si": 0.11, "share_of_its_oxygens_on_Hf": 0.72}}, "Si_O_Si_bridges": 46, "oxygens_on_one_Si": 4, "O_O_bonds": 0}, "structure_from_the_learned_potentials": {"cell_angstrom": [10.5, 10.5, 29.0], "elements": "Si O Si Si Si O O O O Si O O Si O O O O O Si O O Si O O Si Si O Si O Si O O O O Si O O Si O Si O O O Si Si O Si Si Si O Si O O O Si O O O O O O O O Si O O O O O Si O O Hf O Hf O O O O O O Hf O O O Hf Hf O Hf O O Hf Hf Hf O O Hf O Hf O O Hf Hf Hf O Hf O O O Hf O O Hf Hf Hf O O O O O O Hf O O Hf O O O O O O O O O O Hf O O Hf Hf O O O O Po Po O Po O O O Po O O O Lu O O O Po O O O O Po O Lu", "tags": "00001001110001000001110011011001110110111000011011000011100110111100100022121212221221212222211121112112212222112212212112211122222111111211111111111111111111111111111", "positions_angstrom": [[8.664, 9.329, 6.015], [10.185, 8.838, 5.954], [7.684, 6.596, 5.868], [7.259, 2.282, 8.294], [8.865, 8.511, 10.917], [2.057, 10.131, 5.936], [5.978, 1.662, 7.5], [2.548, 5.836, 11.234], [2.922, 4.846, 16.689], [2.773, 2.36, 8.861], [9.453, 3.037, 5.021], [3.985, 9.291, 7.411], [4.941, 5.082, 6.041], [10.278, 0.102, 9.11], [10.035, 4.465, 7.27], [1.264, 8.725, 8.0], [8.048, 9.364, 7.535], [1.68, 3.224, 8.067], [7.469, 8.053, 8.334], [10.335, 9.392, 15.729], [3.545, 7.352, 9.28], [2.042, 9.931, 12.116], [6.226, 5.941, 5.525], [8.746, 0.332, 5.404], [5.214, 4.372, 8.987], [3.899, 6.503, 10.628], [8.416, 2.32, 7.178], [9.228, 0.806, 10.155], [4.117, 3.195, 9.135], [5.539, 1.998, 5.954], [4.389, 0.881, 5.684], [0.051, 5.848, 12.178], [10.194, 8.124, 10.057], [7.877, 1.387, 9.497], [3.386, 0.126, 6.725], [2.168, 1.878, 10.266], [0.554, 4.938, 9.733], [2.026, 5.938, 5.888], [8.865, 10.117, 11.221], [4.857, 9.19, 11.553], [6.702, 3.693, 8.913], [6.88, 1.986, 5.032], [7.811, 8.13, 5.267], [4.512, 8.522, 8.712], [0.859, 4.606, 8.184], [10.037, 1.999, 10.901], [1.076, 2.109, 11.419], [1.22, 8.806, 6.378], [1.106, 5.086, 11.25], [5.004, 5.359, 10.263], [9.922, 4.499, 5.641], [8.8, 5.603, 5.246], [1.813, 5.718, 7.489], [5.887, 7.891, 8.194], [9.178, 6.275, 12.937], [6.772, 2.001, 13.063], [6.063, 9.605, 12.53], [4.932, 5.23, 7.645], [3.539, 5.602, 5.423], [1.746, 9.524, 10.566], [1.32, 0.873, 12.458], [0.9, 5.006, 5.125], [4.897, 9.52, 9.96], [0.661, 9.248, 9.392], [7.67, 8.112, 9.918], [4.544, 7.575, 11.669], [4.967, 3.49, 5.73], [1.839, 7.519, 5.635], [7.843, 10.299, 14.803], [8.409, 1.913, 5.607], [7.998, 6.759, 7.482], [3.024, 1.074, 7.969], [6.216, 5.322, 22.453], [7.328, 3.572, 22.163], [4.82, 0.201, 19.685], [10.05, 0.07, 21.965], [8.856, 8.985, 19.397], [7.659, 1.823, 23.977], [9.268, 1.518, 16.62], [4.85, 1.819, 23.929], [10.048, 3.565, 21.961], [3.552, 0.069, 23.552], [2.901, 6.685, 18.932], [2.08, 0.068, 22.16], [7.33, 0.074, 22.163], [9.949, 3.56, 16.483], [0.965, 1.819, 22.442], [2.922, 3.872, 19.118], [0.966, 8.819, 22.444], [2.408, 8.82, 23.974], [2.407, 1.822, 23.968], [8.804, 3.569, 23.55], [0.966, 5.318, 22.443], [1.586, 5.24, 18.302], [8.711, 1.382, 19.348], [0.263, 7.268, 18.123], [6.217, 8.823, 22.451], [8.26, 4.024, 17.537], [9.825, 7.106, 19.906], [8.04, 7.832, 16.639], [4.8, 0.072, 21.969], [4.567, 7.238, 19.845], [10.038, 7.472, 16.186], [8.804, 0.072, 23.552], [7.661, 5.32, 23.979], [2.022, 1.911, 18.89], [10.102, 1.82, 23.921], [4.851, 5.321, 23.927], [2.079, 7.069, 22.161], [6.214, 1.822, 22.452], [6.062, 8.78, 20.281], [6.048, 1.843, 20.241], [3.553, 7.068, 23.553], [3.55, 3.569, 23.552], [10.052, 0.164, 19.848], [10.047, 7.068, 21.961], [4.85, 8.819, 23.924], [0.996, 0.162, 18.376], [2.407, 5.319, 23.973], [4.245, 7.024, 14.578], [0.743, 3.287, 17.999], [8.806, 7.07, 23.552], [7.66, 8.826, 23.978], [0.814, 1.705, 20.414], [4.684, 3.403, 19.915], [5.538, 9.149, 15.515], [4.799, 7.07, 21.968], [10.102, 5.317, 23.918], [4.799, 3.57, 21.969], [2.079, 3.571, 22.156], [10.102, 8.815, 23.92], [6.337, 10.428, 18.208], [0.717, 8.725, 20.336], [5.615, 5.325, 20.122], [5.731, 3.521, 18.165], [7.166, 8.623, 18.453], [0.611, 5.533, 20.136], [7.328, 7.073, 22.168], [6.765, 5.311, 18.093], [6.095, 0.402, 14.094], [3.616, 9.069, 19.642], [7.955, 5.222, 12.776], [1.944, 7.917, 16.274], [1.104, 3.114, 15.206], [3.181, 8.756, 14.909], [9.669, 0.579, 14.886], [8.079, 6.469, 19.141], [6.409, 7.372, 14.989], [3.651, 10.087, 12.197], [0.283, 5.44, 16.478], [1.298, 3.62, 11.963], [4.219, 2.334, 16.106], [5.696, 7.193, 18.173], [4.182, 0.797, 14.771], [6.253, 2.082, 15.746], [1.898, 8.705, 18.477], [3.513, 1.695, 20.288], [6.343, 5.639, 16.085], [9.486, 6.638, 14.469], [2.238, 4.761, 14.834], [3.703, 0.933, 17.946], [3.905, 3.622, 14.399], [1.671, 8.844, 13.262], [8.875, 3.3, 14.654], [7.036, 3.752, 14.072], [8.716, 7.694, 12.271], [7.341, 1.921, 17.974]]}, "structure_after_r2SCAN": {"cell_angstrom": [10.5, 10.5, 29.0], "elements": "Si O Si Si Si O O O O Si O O Si O O O O O Si O O Si O O Si Si O Si O Si O O O O Si O O Si O Si O O O Si Si O Si Si Si O Si O O O Si O O O O O O O O Si O O O O O Si O O Hf O Hf O O O O O O Hf O O O Hf Hf O Hf O O Hf Hf Hf O O Hf O Hf O O Hf Hf Hf O Hf O O O Hf O O Hf Hf Hf O O O O O O Hf O O Hf O O O O O O O O O O Hf O O Hf Hf O O O O Po Po O Po O O O Po O O O Lu O O O Po O O O O Po O Lu", "tags": "00001001110001000001110011011001110110111000011011000011100110111100100022121212221221212222211121112112212222112212212112211122222111111211111111111111111111111111111", "positions_angstrom": [[8.664, 9.329, 6.015], [10.185, 8.838, 5.954], [7.684, 6.596, 5.868], [7.259, 2.282, 8.294], [8.872, 8.508, 10.909], [2.057, 10.131, 5.936], [5.978, 1.662, 7.5], [2.574, 5.818, 11.233], [3.062, 4.879, 16.615], [2.778, 2.362, 8.859], [9.453, 3.037, 5.021], [3.985, 9.291, 7.411], [4.941, 5.082, 6.041], [10.288, 0.107, 9.11], [10.035, 4.465, 7.27], [1.264, 8.725, 8.0], [8.048, 9.364, 7.535], [1.68, 3.224, 8.067], [7.469, 8.053, 8.334], [10.502, 9.431, 15.678], [3.538, 7.362, 9.281], [2.099, 9.936, 12.102], [6.226, 5.941, 5.525], [8.746, 0.332, 5.404], [5.216, 4.379, 8.99], [3.908, 6.518, 10.629], [8.416, 2.32, 7.178], [9.235, 0.806, 10.156], [4.112, 3.207, 9.143], [5.539, 1.998, 5.954], [4.389, 0.881, 5.684], [0.093, 5.854, 12.179], [10.196, 8.124, 10.043], [7.886, 1.392, 9.495], [3.386, 0.126, 6.725], [2.172, 1.864, 10.255], [0.563, 4.936, 9.734], [2.026, 5.938, 5.888], [8.872, 10.112, 11.211], [4.886, 9.22, 11.533], [6.7, 3.693, 8.91], [6.88, 1.986, 5.032], [7.811, 8.13, 5.267], [4.512, 8.522, 8.712], [0.859, 4.606, 8.184], [10.048, 1.993, 10.909], [1.091, 2.099, 11.415], [1.22, 8.806, 6.378], [1.127, 5.077, 11.247], [5.02, 5.386, 10.253], [9.922, 4.499, 5.641], [8.8, 5.603, 5.246], [1.813, 5.718, 7.489], [5.887, 7.891, 8.194], [9.211, 6.271, 12.926], [6.854, 2.043, 13.039], [6.098, 9.608, 12.509], [4.932, 5.23, 7.645], [3.539, 5.602, 5.423], [1.754, 9.516, 10.565], [1.344, 0.864, 12.455], [0.9, 5.006, 5.125], [4.925, 9.528, 9.937], [0.667, 9.25, 9.394], [7.673, 8.11, 9.915], [4.524, 7.612, 11.664], [4.967, 3.49, 5.73], [1.839, 7.519, 5.635], [8.036, 10.329, 14.626], [8.409, 1.913, 5.607], [7.998, 6.759, 7.482], [3.024, 1.074, 7.969], [6.355, 5.382, 22.378], [7.467, 3.633, 22.087], [4.972, 0.247, 19.631], [10.188, 0.13, 21.89], [8.983, 9.038, 19.347], [7.797, 1.884, 23.901], [9.398, 1.548, 16.591], [4.988, 1.88, 23.853], [10.187, 3.626, 21.886], [3.691, 0.13, 23.476], [3.037, 6.74, 18.865], [2.218, 0.129, 22.084], [7.468, 0.135, 22.088], [10.07, 3.627, 16.437], [1.103, 1.88, 22.367], [3.042, 3.925, 19.05], [1.105, 8.88, 22.369], [2.546, 8.881, 23.899], [2.546, 1.882, 23.893], [8.943, 3.63, 23.474], [1.105, 5.379, 22.368], [1.728, 5.3, 18.242], [8.845, 1.421, 19.327], [0.386, 7.353, 18.042], [6.356, 8.884, 22.376], [8.372, 4.062, 17.473], [9.961, 7.172, 19.844], [8.162, 7.937, 16.557], [4.939, 0.133, 21.893], [4.7, 7.295, 19.772], [10.168, 7.514, 16.138], [8.942, 0.132, 23.476], [7.799, 5.381, 23.904], [2.128, 1.968, 18.81], [10.24, 1.881, 23.846], [4.989, 5.381, 23.852], [2.217, 7.13, 22.086], [6.352, 1.883, 22.377], [6.195, 8.836, 20.204], [6.19, 1.921, 20.128], [3.691, 7.129, 23.478], [3.689, 3.63, 23.476], [10.196, 0.208, 19.788], [10.186, 7.129, 21.886], [4.989, 8.88, 23.849], [1.125, 0.226, 18.281], [2.546, 5.38, 23.898], [4.427, 7.054, 14.556], [0.859, 3.343, 17.929], [8.945, 7.13, 23.477], [7.799, 8.886, 23.903], [0.954, 1.76, 20.329], [4.804, 3.464, 19.847], [5.693, 9.202, 15.481], [4.938, 7.13, 21.893], [10.241, 5.378, 23.843], [4.938, 3.63, 21.894], [2.218, 3.632, 22.081], [10.241, 8.875, 23.845], [6.469, 10.484, 18.146], [0.866, 8.778, 20.246], [5.752, 5.386, 20.024], [5.813, 3.587, 18.062], [7.298, 8.687, 18.406], [0.737, 5.595, 20.036], [7.467, 7.134, 22.093], [6.886, 5.373, 18.036], [6.227, 0.425, 14.065], [3.768, 9.134, 19.532], [7.994, 5.215, 12.783], [2.126, 7.951, 16.202], [1.241, 3.132, 15.126], [3.362, 8.768, 14.853], [9.83, 0.618, 14.886], [8.218, 6.534, 19.04], [6.606, 7.448, 14.966], [3.698, 10.162, 12.132], [0.397, 5.497, 16.418], [1.321, 3.61, 11.955], [4.382, 2.298, 16.121], [5.828, 7.252, 18.086], [4.306, 0.824, 14.744], [6.41, 2.06, 15.75], [2.041, 8.773, 18.387], [3.66, 1.733, 20.162], [6.562, 5.701, 16.005], [9.515, 6.655, 14.451], [2.434, 4.714, 14.766], [3.838, 0.996, 17.78], [4.09, 3.648, 14.348], [1.812, 8.84, 13.256], [8.995, 3.317, 14.613], [7.139, 3.759, 14.104], [8.732, 7.684, 12.256], [7.463, 1.983, 17.984]]}, "run_times": ["melt and quench of 2 cells with the learned potential PET-MAD, 64 runs (167 atoms): 2,198 to 5,566 s each on 4 vCPUs (AMD EPYC, Intel Xeon).", "r²SCAN relaxation, 126 runs (167 atoms): 464 to 2,508 s each on 16 vCPUs (AMD EPYC, Intel Xeon).", "HSE06 single point, 4 runs (167 atoms): 649 to 1,400 s each on 16 vCPUs (AMD EPYC, Intel Xeon)."]}